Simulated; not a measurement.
{"title": "Selective deposition: binding and first reactions of Hf(MeCp)₂Me(OMe) [methoxo(methyl)bis(methylcyclopentadienyl)hafnium] on dried amorphous SiO₂, with strained, exposed Si and 1.4 free OH per nm²", "notation": "A star marks what is bound to the surface. MeCp is methylcyclopentadienyl, Me is methyl and OMe is methoxo.", "series": [{"series": "Selective deposition: Hf(MeCp)₂Me(OMe) [methoxo(methyl)bis(methylcyclopentadienyl)hafnium] on each surface", "what_changes": "the surface"}, {"series": "Selective deposition: each precursor on dried amorphous SiO₂, with strained, exposed Si and 1.4 free OH per nm²", "what_changes": "the precursor"}], "method": {"slab": "The slab was cut from a glass that the learned potential PET-MAD-S 1.6 quenched from the melt, and that r²SCAN+rVV10 relaxed to zero stress. Its lower part is held, and the cut bonds there are capped with H or OH. That potential chose which silanols to condense, and annealed the top, and r²SCAN+rVV10 then chose among several forms. For this record DFT relaxed all but the 34 held atoms of the slab's 95 (Si₂₉H₈O₅₈), in a periodic cell of 12.05 by 12.04 Å at 91° (1.45 nm²) that is 32.5 Å high.", "dft": "Plane-wave PAW DFT, with a cutoff of 540 eV (around which the plane waves fade out), the Γ point alone, Gaussian smearing of 0.01 eV and a dipole correction. Each gas is one molecule in a box, at the same cutoff. Structures were converged on r²SCAN+rVV10's own forces, to 0.03 eV/Å unless a doubt says otherwise, by our optimiser, in which a learned potential only chooses the next point. Each energy is then a single point with a search for lower electronic states, magnetic ones included. The values in HSE06-D3(BJ), optB88-vdW, rev-vdW-DF2 and ωB97M-V are such single points on r²SCAN+rVV10's structures, and not those methods' own minima or saddles.", "search_for_poses": "Poses of the whole molecule were proposed by the learned potential PET-MAD-S 1.6.0 and another learned potential, from 240 starts and by brief heating. DFT relaxed 7 of the lowest. The bound state is the lowest that stayed whole, of those and of the reactions' own starts, and a lower one may exist.", "search_for_reactions": "The sorts of reaction were chosen by rule, from the molecule's groups and the face's sites. Each was searched with the potential PET-MAD (PET-MAD-S 1.6, learned from r²SCAN without spin), with D3(BJ) added, from many docked starts at a few sites of each kind and from the lowest poses, by climbing from half-made bonds and by driving them. A second search with a learned potential proposed further paths. DFT followed the likeliest paths of the likeliest sorts, going by their tops and by how firmly their products are held. A product is its own path's, and a lower one may lie at another site. A saddle has a negative curvature in DFT, and was followed down on both sides. No barrier was searched for between the gas, the bound state and a path's own start. A lower path, or another reaction altogether, may exist.", "warnings": "The optimiser's points go through the program's interface for dynamics, which can warn of a trajectory's energy whenever the search jumps to an unrelated structure. A real change of electronic state at a given structure shows against its single point, and is then listed as a doubt.", "states": "All of these are r²SCAN+rVV10's, unless a key names another method. An atom's number is its place in the cell, and a bonded neighbour is any atom within about 1.3 times the sum of the covalent radii, which at a saddle can be a mere contact. Energies count from the surface before the step, with any arriving gas far away. An imaginary wavenumber is from DFT's curvature along a direction that the optimiser's model gave, so its size is a lower limit. A slab's gap and edges are those of the whole thin slab at its k-points, surface states and underside included, so they aren't the material's own. Where a molecule has no bound empty level, its LUMO is a state of its box. The dipole is the whole cell's, and is positive where its positive end is on top. Lists of vibrations hold the other atoms still, and so can give a smaller imaginary one. Positions are those of the molecule and the atoms that hold it, with the vacuum along +z."}, "known_errors": ["This method's transition states missed our check against measurements: r²SCAN+rVV10 put 18 of 19, mostly of small molecules on silicon and metals, lower against the gas than experiments do, and was off by 0.38 eV on average (76% of their mean size, or 3.7 decades in a rate at 250 °C), and rev-vdW-DF2 by 0.30 eV (59%). A second check judged r²SCAN+rVV10's mean errors by pass marks that we fixed beforehand. Its measurements are mostly of small molecules, and its desorptions mostly of weakly bound ones, near 200 K. The 55 free-energy barriers to desorption from metals were 22% off, mostly too high, which passes, but is no better than guessing one value for all (rev-vdW-DF2 was 30% off, mostly too low, and misses). Without Au and Ag r²SCAN+rVV10's error is 32%, which would miss. The 31 on bare oxides and graphite were 18% off, which passes (rev-vdW-DF2 was 29% off, and misses). The 20 prefactors of desorption were 1.5 decades off, mostly too high, which only just passes, but is no better than guessing one value for all. The 16 free-energy barriers to a first reaction on metals were 26% off, mostly too low, which misses (rev-vdW-DF2 was 26% off, mostly too low, and misses). The 14 free-energy barriers to a layer's decomposition on metals were 51% off, mostly too high, which misses, and is no better than guessing one value for all (rev-vdW-DF2 was 50% off, and misses). The worst was four times too high, in a perfect layer that left its fragments no free site, and 3 more layers gave no value. The 10 chances that a precursor reacts at a collision were 4.2 decades off, too high in 8, which misses, and is no better than guessing one value for all (rev-vdW-DF2 was 4.0 decades off, too high in 8, and misses). About half of those references are our estimates from the dose that saturates a face, whereas the calculation is for its best site. The 12 chances that H₂ or CH₄ reacts at a collision with a metal were 1.6 decades off, too high in 12, which passes (rev-vdW-DF2 was 1.0 decades off, too high in 10, and passes). The 43 full layers' densities were 27% off, which misses. On metals the outcome was right for 42 of 43 molecules that react on heating, and 18 of 27 that leave whole, which misses. Another 5 of its slowest cases hadn't ended. No rate was checked for a precursor of Mo, Ru or Hf, on a native oxide, or for any precursor on a layer.", "In r²SCAN+rVV10, 39 bound states moved by 0.02 eV on average (1% of the binding), and by 0.2 eV at most. The tops of 34 fastest reactions moved by 0.11 eV (11% of the barrier): four were lower by 0.1 to 0.5 eV, and three were higher, the worst by 0.8 and 1.2 eV. Once a slower reaction's top fell by 0.5 eV, which made it the fastest. Both searches share their potentials and their rules for sites, so they can miss the same path.", "Outside the rates, energies are electronic ones, extrapolated to no smearing, with no zero-point, thermal or entropy terms and no spin–orbit coupling. They hold for this slab and coverage, and the slab's size wasn't varied for this case.", "The face is one ideal slab, without steps, defects or impurities other than any that its description names, and it carries one such molecule in each cell.", "These are calculated steps on ideal slabs, and no forecast of whether or where a film grows, even where the methods agree. A rule that we built on such steps called 22 of 50 published cases of selective deposition rightly (44%), where always saying “no selectivity” gets 25.", "The dried SiO₂ slab isn't in its lowest form. The values here count from the slab as it was prepared, unless they say otherwise."], "doubts": ["This is one patch of 1.5 nm² of one glass, whose sites differ from each other and from other patches'. It has strained small rings, and hollows about 5 Å deep. Its two silanols are a vicinal pair, with no hydrogen bond. One top Si is strongly flattened, and may be unusually reactive."], "binding": {"value": {"quantity": "adsorption energy, which is negative where it binds. With its sign turned it's the barrier to desorption, if none lies in the way of adsorption", "eV": {"HSE06-D3(BJ)": -2.24, "optB88-vdW": -2.27, "rev-vdW-DF2": -1.83, "ωB97M-V": -2.4}}, "relaxed_poses_above_the_lowest_in_r²SCAN+rVV10_eV": "0.00, 0.02, 0.02, 0.02, 0.34, 0.35, 1.13. These are the relaxations' own energies, before any search for a lower magnetic state.", "held_by": "1 bond between its O and the face's Si and 1 bond between its Hf and the face's O", "shortest_distances_Å": {"its O to the face's Si": 1.7, "its Hf to the face's O": 2.38}, "its_most_stretched_bond": "Hf–O, by 18%", "states": {"the surface alone": {"bonded_neighbours_Å": {"Si74": "O63 1.63, O93 1.64, O78 1.64, O77 1.68", "O77": "Si69 1.65, Si74 1.68"}, "bader_charges_e": {"Si74": 3.33, "O77": -1.66}, "gap_eV": {"r²SCAN+rVV10": 5.8, "HSE06-D3(BJ)": 6.91}, "band_edges_from_the_vacuum_eV": {"r²SCAN+rVV10": {"highest_filled": -8.0, "lowest_empty": -2.2}, "HSE06-D3(BJ)": {"highest_filled": -8.93, "lowest_empty": -2.02}}, "dipole_e_Å": -0.41}, "the free molecule": {"bonded_neighbours_Å": {"Hf96": "O128 1.93, 11 C at 2.26 to 2.56", "O128": "C127 1.39, Hf96 1.93"}, "bader_charges_e": {"Hf96": 2.27, "O128": -1.24}, "homo_lumo_gap_eV": {"r²SCAN+rVV10": 4.4, "HSE06-D3(BJ)": 5.19}}, "the bound molecule": {"bonded_neighbours_Å": {"Si74": "O78 1.67, O63 1.68, O128 1.70, O93 1.71, O77 1.97", "O77": "Si69 1.63, Si74 1.97, Hf96 2.38", "Hf96": "O128 2.27, O77 2.38, 11 C at 2.30 to 2.58", "O128": "C127 1.45, Si74 1.70, Hf96 2.27"}, "bader_charges_e": {"Si74": 3.33, "O77": -1.61, "Hf96": 2.26, "O128": -1.39, "sum over the atoms from the gas": 0.02}, "gap_eV": {"r²SCAN+rVV10": 4.21, "HSE06-D3(BJ)": 4.86}, "dipole_e_Å": -0.01}}, "vibrations": {"method": "r²SCAN+rVV10, harmonic, with imaginary wavenumbers written as negative", "moving_atoms": "C14H20HfO2Si", "zero_point_energy_less_the_reactants_eV": 0.16, "wavenumbers_per_cm": [3256, 3247, 3245, 3244, 3231, 3228, 3215, 3213, 3177, 3157, 3113, 3113, 3099, 3084, 3082, 3067, 3067, 3031, 3022, 2986, 1529, 1525, 1511, 1504, 1498, 1493, 1485, 1472, 1469, 1466, 1459, 1442, 1438, 1434, 1414, 1407, 1402, 1386, 1381, 1277, 1262, 1260, 1259, 1211, 1192, 1172, 1100, 1090, 1075, 1069, 1060, 1057, 1052, 1050, 1024, 996, 990, 957, 955, 939, 926, 923, 875, 870, 865, 841, 830, 822, 812, 788, 749, 702, 652, 647, 642, 633, 629, 626, 623, 615, 558, 465, 440, 431, 402, 394, 361, 351, 344, 335, 332, 328, 311, 293, 288, 267, 251, 243, 217, 214, 188, 181, 173, 158, 153, 148, 116, 105, 88, 76, 71, 56, 43, 28]}, "positions_Å": "O63 7.13 2.77 13.45; Si69 6.30 -0.08 14.30; Si74 7.68 2.63 15.03; O77 6.24 1.30 15.17; O78 8.88 1.53 15.42; O93 8.63 4.06 14.92; Hf96 4.82 2.30 16.79; C97 3.73 2.33 14.51; C98 3.89 3.70 14.83; C99 4.68 4.72 14.08; C100 3.06 3.95 15.95; C101 2.42 2.76 16.32; C102 2.84 1.74 15.43; H103 4.23 1.84 13.69; H104 4.88 4.39 13.05; H105 5.63 4.95 14.55; H106 4.12 5.66 14.02; H107 2.93 4.91 16.42; H108 1.72 2.65 17.14; H109 2.51 0.71 15.43; C110 4.46 -0.01 17.67; C111 5.80 0.28 18.06; C112 7.03 -0.46 17.65; C113 5.74 1.35 18.97; C114 4.38 1.69 19.19; C115 3.59 0.84 18.39; H116 4.17 -0.80 16.99; H117 7.44 -1.00 18.51; H118 7.80 0.21 17.27; H119 6.81 -1.20 16.88; H120 6.58 1.81 19.45; H121 4.02 2.46 19.85; H122 2.51 0.82 18.34; C123 4.86 4.23 18.02; H124 5.55 4.20 18.86; H125 5.15 5.08 17.39; H126 3.88 4.47 18.45; C127 7.73 3.79 17.47; O128 6.92 3.10 16.48; H129 7.45 3.41 18.44; H130 7.53 4.86 17.42; H131 8.78 3.59 17.28"}, "reactions": [{"sort": "scission of its Hf–Me bond", "equation": "Hf(MeCp)₂Me(OMe) → Hf(MeCp)₂(OMe)* + Me*, opening one of the face's Si–O bonds", "reacting_bonds": {"where_the_path's_search_began": "with the molecule's Hf brought to an O atom bonded to two Si, and its C to a Si atom bonded to four O, across the bond between those", "bonds_to_form": ["Hf96–O78", "C123–Si71"], "bonds_to_break": ["Hf96–C123", "O78–Si71"]}, "outcome": "One saddle was found on the path. The product has a lower form, which a learned potential found and DFT relaxed, and the way to it wasn't calculated. The reaction energy is that form's.", "values": [{"quantity": "barrier, from the bound molecule to the highest saddle", "eV": {"r²SCAN+rVV10": 0.85, "HSE06-D3(BJ)": 0.86, "optB88-vdW": 0.95, "rev-vdW-DF2": 0.8, "ωB97M-V": 0.93}, "agreement": "The slab's 5 methods with dispersion span 0.15 eV, or 18% of r²SCAN+rVV10's value."}, {"quantity": "energy of the highest saddle, from the reactants apart", "eV": {"r²SCAN+rVV10": -1.32, "HSE06-D3(BJ)": -1.37, "optB88-vdW": -1.31, "rev-vdW-DF2": -1.03, "ωB97M-V": -1.47}, "agreement": "The slab's 5 methods with dispersion agree on the sign, and span 0.44 eV, or 33% of r²SCAN+rVV10's value."}, {"quantity": "reaction energy with all the products on the surface, from the reactants apart", "eV": {"r²SCAN+rVV10": -3.45, "HSE06-D3(BJ)": -3.61, "optB88-vdW": -3.66, "rev-vdW-DF2": -3.22, "ωB97M-V": -3.55}, "agreement": "The slab's 5 methods with dispersion agree on the sign, and span 0.44 eV, or 13% of r²SCAN+rVV10's value."}], "states": [{"state": "the path's start", "is": "a minimum", "energy_eV": -1.41, "lengths_Å": {"Hf96–O78": 2.33, "C123–Si71": 2.87, "Hf96–C123": 2.3, "O78–Si71": 1.72}, "bonded_neighbours_Å": {"Si71": "O65 1.65, O66 1.67, O90 1.67, O78 1.72", "O78": "Si71 1.72, Si74 1.73, Hf96 2.33", "Hf96": "O128 2.28, O78 2.33, 11 C at 2.30 to 2.66", "C123": "H124 1.09, H125 1.10, H126 1.10, Hf96 2.30"}, "bader_charges_e": {"Si71": 3.31, "O78": -1.63, "Hf96": 2.26, "C123": -0.41, "sum over the atoms from the gas": 0.02}, "gap_eV": {"r²SCAN+rVV10": 4.48, "HSE06-D3(BJ)": 5.13}, "dipole_e_Å": 0.46, "other_bonds_since_the_reactants": "Si74–O128 formed"}, {"state": "the saddle", "is": "a saddle", "energy_eV": -1.32, "lengths_Å": {"Hf96–O78": 2.22, "C123–Si71": 2.52, "Hf96–C123": 2.37, "O78–Si71": 1.73}, "angles_deg": {"C123–Hf96–O78": 72, "Si71–O78–Hf96": 119, "Hf96–C123–Si71": 88, "O78–Si71–C123": 77}, "imaginary_wavenumber_per_cm": 199, "bonded_neighbours_Å": {"Si71": "O65 1.67, O90 1.68, O66 1.68, O78 1.73", "O78": "Si74 1.71, Si71 1.73, Hf96 2.22", "Hf96": "O78 2.22, O128 2.27, 11 C at 2.37 to 2.66", "C123": "H125 1.09, H124 1.09, H126 1.10, Hf96 2.37"}, "bader_charges_e": {"Si71": 3.3, "O78": -1.63, "Hf96": 2.29, "C123": -0.54, "sum over the atoms from the gas": 0.04}, "gap_eV": {"r²SCAN+rVV10": 4.31, "HSE06-D3(BJ)": 5.09}, "dipole_e_Å": 0.62, "other_bonds_since_the_reactants": "Si74–O128 formed"}, {"state": "the path's end", "is": "a minimum", "energy_eV": -3.28, "lengths_Å": {"Hf96–O78": 1.92, "C123–Si71": 1.84, "Hf96–C123": 5.85, "O78–Si71": 4.48}, "bonded_neighbours_Å": {"Si71": "O65 1.66, O66 1.66, O90 1.68, C123 1.84", "O78": "Si74 1.71, Hf96 1.92", "Hf96": "O78 1.92, O128 2.20, 10 C at 2.47 to 2.57", "C123": "H126 1.09, H125 1.09, H124 1.09, Si71 1.84"}, "bader_charges_e": {"Si71": 3.25, "O78": -1.4, "Hf96": 2.37, "C123": -0.77, "sum over the atoms from the gas": -0.09}, "gap_eV": {"r²SCAN+rVV10": 3.05, "HSE06-D3(BJ)": 3.91}, "dipole_e_Å": 0.42, "other_bonds_since_the_reactants": "Si74–O128 formed"}, {"state": "the settled product", "bonded_neighbours_Å": {"Si71": "O66 1.65, O65 1.66, O90 1.67, C123 1.84", "O78": "Si74 1.71, Hf96 1.93", "Hf96": "O78 1.93, O128 2.18, 10 C at 2.46 to 2.58, Si74 2.93", "C123": "H125 1.09, H126 1.09, H124 1.09, Si71 1.84"}, "bader_charges_e": {"Si71": 3.25, "O78": -1.41, "Hf96": 2.37, "C123": -0.76}, "gap_eV": {"r²SCAN+rVV10": 3.15, "HSE06-D3(BJ)": 4.04}, "dipole_e_Å": 0.36}], "vibrations_at_its_top": {"method": "r²SCAN+rVV10, harmonic, with imaginary wavenumbers written as negative", "moving_atoms": "C14H20HfO2Si2", "zero_point_energy_less_the_reactants_eV": 0.12, "wavenumbers_per_cm": [3283, 3251, 3243, 3233, 3223, 3221, 3206, 3199, 3144, 3135, 3121, 3096, 3090, 3083, 3081, 3049, 3030, 3020, 3016, 2982, 1532, 1527, 1522, 1501, 1500, 1491, 1479, 1472, 1470, 1470, 1464, 1446, 1440, 1433, 1421, 1400, 1398, 1388, 1379, 1273, 1264, 1260, 1252, 1209, 1202, 1179, 1105, 1090, 1082, 1072, 1071, 1059, 1051, 1046, 1039, 1003, 985, 955, 954, 935, 929, 875, 872, 869, 850, 843, 833, 832, 816, 806, 721, 687, 657, 650, 649, 634, 626, 621, 620, 618, 580, 537, 494, 469, 456, 437, 418, 401, 373, 354, 351, 342, 328, 320, 297, 291, 271, 267, 265, 252, 237, 234, 223, 211, 191, 169, 154, 136, 123, 110, 96, 80, 58, 50, 46, 35, -184]}, "positions_Å": {"the saddle": "O65 10.14 1.48 13.45; O66 10.43 -0.89 13.99; Si71 9.35 0.34 14.37; Si74 7.40 2.65 14.93; O78 8.69 1.61 15.34; O90 7.90 -0.51 14.38; Hf96 8.63 1.35 17.55; C97 9.47 2.72 19.50; C98 9.26 3.68 18.48; C99 8.42 4.91 18.59; C100 10.16 3.38 17.43; C101 10.93 2.27 17.80; C102 10.50 1.84 19.08; H103 8.94 2.68 20.44; H104 9.02 5.71 19.04; H105 7.55 4.76 19.23; H106 8.09 5.26 17.62; H107 10.23 3.91 16.50; H108 11.71 1.81 17.21; H109 10.90 1.01 19.65; C110 6.89 0.85 19.32; C111 6.25 0.32 18.17; C112 4.89 0.69 17.68; C113 7.07 -0.71 17.67; C114 8.15 -0.90 18.58; C115 8.04 0.05 19.60; H116 6.51 1.65 19.94; H117 4.25 -0.20 17.75; H118 4.89 1.00 16.64; H119 4.45 1.47 18.30; H120 6.86 -1.33 16.81; H121 8.90 -1.67 18.50; H122 8.70 0.16 20.44; C123 10.15 -0.25 16.69; H124 10.60 -0.43 17.67; H125 9.82 -1.24 16.35; H126 11.02 0.04 16.09; C127 5.99 3.55 17.10; O128 7.04 2.70 16.65; H129 5.89 3.46 18.18; H130 5.05 3.25 16.63; H131 6.21 4.59 16.84", "the settled product": "O65 10.03 1.32 13.52; O66 10.62 -1.21 13.92; Si71 9.63 0.01 14.45; Si74 6.69 3.09 14.88; O78 6.67 2.84 16.57; O90 8.03 -0.49 14.50; Hf96 5.01 3.55 17.23; C97 4.47 5.05 19.23; C98 4.05 5.78 18.11; C99 2.67 6.28 17.80; C100 5.21 6.04 17.32; C101 6.33 5.49 17.98; C102 5.87 4.84 19.14; H103 3.82 4.69 20.02; H104 2.62 7.36 17.95; H105 1.92 5.83 18.45; H106 2.37 6.08 16.77; H107 5.23 6.58 16.39; H108 7.34 5.50 17.61; H109 6.48 4.31 19.86; C110 2.72 2.77 18.01; C111 2.82 2.37 16.65; C112 2.00 2.82 15.50; C113 3.85 1.40 16.58; C114 4.39 1.21 17.86; C115 3.70 2.07 18.75; H116 2.03 3.50 18.39; H117 1.67 3.86 15.60; H118 1.10 2.20 15.40; H119 2.56 2.72 14.57; H120 4.20 0.94 15.67; H121 5.22 0.55 18.11; H122 3.87 2.14 19.82; C123 10.05 0.44 16.18; H124 9.42 1.26 16.53; H125 9.89 -0.41 16.85; H126 11.10 0.75 16.27; C127 4.56 4.82 14.15; O128 5.17 3.92 15.10; H129 5.21 5.67 13.97; H130 3.62 5.17 14.58; H131 4.37 4.29 13.22"}}, {"sort": "exchange of its OMe with the face's O–H", "equation": "O–H* + Hf(MeCp)₂Me(OMe) → O–Hf(MeCp)₂Me* + MeOH", "reacting_bonds": {"where_the_path's_search_began": "at an OH bonded to one Si, with that group's own hydrogen", "bonds_to_form": ["H95–O128", "Hf96–O94"], "bonds_to_break": ["O94–H95"], "bonds_free_to_break_or_stay": ["Hf96–O128"]}, "outcome": "One saddle was found on the path. DFT relaxed another start at this site to a minimum with the by-product still adsorbed, and that gives the products on the surface. No way to it was joined.", "values": [{"quantity": "barrier, from the bound molecule to the highest saddle", "eV": {"r²SCAN+rVV10": 1.51, "HSE06-D3(BJ)": 1.48, "optB88-vdW": 1.37, "rev-vdW-DF2": 1.28, "ωB97M-V": 1.7}, "agreement": "The slab's 5 methods with dispersion span 0.42 eV, or 28% of r²SCAN+rVV10's value."}, {"quantity": "energy of the highest saddle, from the reactants apart", "eV": {"r²SCAN+rVV10": -0.65, "HSE06-D3(BJ)": -0.76, "optB88-vdW": -0.9, "rev-vdW-DF2": -0.55, "ωB97M-V": -0.7}, "agreement": "The slab's 5 methods with dispersion agree on the sign, and span 0.35 eV, or 54% of r²SCAN+rVV10's value."}, {"quantity": "reaction energy with all the products on the surface, from the reactants apart", "eV": {"r²SCAN+rVV10": -1.1, "HSE06-D3(BJ)": -1.2, "optB88-vdW": -1.33, "rev-vdW-DF2": -0.92, "ωB97M-V": -1.28}, "agreement": "The slab's 5 methods with dispersion agree on the sign, and span 0.41 eV, or 37% of r²SCAN+rVV10's value."}, {"quantity": "reaction energy with the by-product in the gas, from the reactants apart", "eV": {"r²SCAN+rVV10": -0.88, "HSE06-D3(BJ)": -1.12, "optB88-vdW": -1.1, "rev-vdW-DF2": -0.8, "ωB97M-V": -1.03}, "agreement": "The slab's 5 methods with dispersion agree on the sign, and span 0.32 eV, or 36% of r²SCAN+rVV10's value."}, {"quantity": "desorption energy of the by-product, which includes the surface's relaxation afterwards, with no barrier searched for"}], "states": [{"state": "the saddle", "is": "a saddle", "energy_eV": -0.65, "lengths_Å": {"H95–O128": 1.2, "Hf96–O94": 2.6, "O94–H95": 1.18, "Hf96–O128": 2.1}, "angles_deg": {"O94–H95–O128": 148, "Hf96–O128–H95": 88, "H95–O94–Hf96": 66, "O128–Hf96–O94": 57}, "imaginary_wavenumber_per_cm": 487, "bonded_neighbours_Å": {"O94": "H95 1.18, Si79 1.59, Hf96 2.60", "H95": "O94 1.18, O128 1.20", "Hf96": "O128 2.10, O94 2.60, 11 C at 2.27 to 2.58", "O128": "H95 1.20, C127 1.41, Hf96 2.10"}, "bader_charges_e": {"O94": -1.54, "H95": 0.64, "Hf96": 2.28, "O128": -1.25}, "gap_eV": {"r²SCAN+rVV10": 3.59, "HSE06-D3(BJ)": 4.26}, "dipole_e_Å": -0.22}, {"state": "the surface after the step", "is": "a minimum", "lengths_Å": {"Hf96–O94": 1.99}, "bonded_neighbours_Å": {"O94": "Si79 1.59, Hf96 1.99", "Hf96": "O94 1.99, 11 C at 2.24 to 2.59"}, "bader_charges_e": {"O94": -1.53, "Hf96": 2.28}, "gap_eV": {"r²SCAN+rVV10": 3.83, "HSE06-D3(BJ)": 4.49}, "band_edges_from_the_vacuum_eV": {"r²SCAN+rVV10": {"highest_filled": -5.6, "lowest_empty": -1.76}, "HSE06-D3(BJ)": {"highest_filled": -6.02, "lowest_empty": -1.53}}, "dipole_e_Å": -0.06}, {"state": "the products together on the surface", "bonded_neighbours_Å": {"O94": "Si79 1.58, Hf96 2.07", "H95": "O128 0.97", "Hf96": "O94 2.07, O128 2.48, 11 C at 2.29 to 2.61", "O128": "H95 0.97, C127 1.42, Hf96 2.48"}, "bader_charges_e": {"O94": -1.55, "H95": 0.61, "Hf96": 2.31, "O128": -1.19}, "gap_eV": {"r²SCAN+rVV10": 3.39, "HSE06-D3(BJ)": 4.09}, "dipole_e_Å": -0.4}]}, {"sort": "exchange of its Me with the face's O–H", "equation": "O–H* + Hf(MeCp)₂Me(OMe) → O–Hf(MeCp)₂(OMe)* + CH₄", "reacting_bonds": {"where_the_path's_search_began": "at an OH bonded to one Si, with that group's own hydrogen", "bonds_to_form": ["H95–C123", "Hf96–O94"], "bonds_to_break": ["O94–H95", "Hf96–C123"]}, "outcome": "One saddle was found on the path. The product has a lower form, which a learned potential found and DFT relaxed, and the way to it wasn't calculated.", "values": [{"quantity": "barrier, from the bound molecule to the highest saddle", "eV": {"r²SCAN+rVV10": 1.78, "HSE06-D3(BJ)": 1.79, "optB88-vdW": 1.63, "rev-vdW-DF2": 1.6, "ωB97M-V": 1.97}, "agreement": "The slab's 5 methods with dispersion span 0.37 eV, or 21% of r²SCAN+rVV10's value."}, {"quantity": "energy of the highest saddle, from the reactants apart", "eV": {"r²SCAN+rVV10": -0.39, "HSE06-D3(BJ)": -0.44, "optB88-vdW": -0.64, "rev-vdW-DF2": -0.22, "ωB97M-V": -0.43}, "agreement": "The slab's 5 methods with dispersion agree on the sign, and span 0.42 eV, or 108% of r²SCAN+rVV10's value."}, {"quantity": "reaction energy with all the products on the surface, from the reactants apart", "eV": {"r²SCAN+rVV10": -2.64, "HSE06-D3(BJ)": -2.74, "optB88-vdW": -2.94, "rev-vdW-DF2": -2.49, "ωB97M-V": -2.72}, "agreement": "The slab's 5 methods with dispersion agree on the sign, and span 0.45 eV, or 17% of r²SCAN+rVV10's value."}, {"quantity": "reaction energy with the by-product in the gas, from the reactants apart", "eV": {"r²SCAN+rVV10": -2.5, "HSE06-D3(BJ)": -2.59, "optB88-vdW": -2.75, "rev-vdW-DF2": -2.39, "ωB97M-V": -2.56}, "agreement": "The slab's 5 methods with dispersion agree on the sign, and span 0.36 eV, or 14% of r²SCAN+rVV10's value."}, {"quantity": "the same, with the product in its settled form", "eV": {"r²SCAN+rVV10": -2.68, "HSE06-D3(BJ)": -2.79, "optB88-vdW": -2.94, "rev-vdW-DF2": -2.54, "ωB97M-V": -2.76}, "agreement": "The slab's 5 methods with dispersion agree on the sign, and span 0.40 eV, or 15% of r²SCAN+rVV10's value."}, {"quantity": "desorption energy of the by-product, which includes the surface's relaxation afterwards, with no barrier searched for"}], "states": [{"state": "the saddle", "is": "a saddle", "energy_eV": -0.39, "lengths_Å": {"H95–C123": 1.6, "Hf96–O94": 2.39, "O94–H95": 1.04, "Hf96–C123": 2.5}, "angles_deg": {"O94–H95–C123": 159, "Hf96–C123–H95": 64, "H95–O94–Hf96": 73, "C123–Hf96–O94": 64}, "imaginary_wavenumber_per_cm": 197, "bonded_neighbours_Å": {"O94": "H95 1.04, Si79 1.62, Hf96 2.39", "H95": "O94 1.04, Hf96 2.31", "Hf96": "O128 2.00, O94 2.39, H95 2.31, 11 C at 2.46 to 2.63", "C123": "H125 1.09, H124 1.10, H126 1.10, Hf96 2.50"}, "bader_charges_e": {"O94": -1.51, "H95": 0.59, "Hf96": 2.33, "C123": -0.48}, "gap_eV": {"r²SCAN+rVV10": 3.28, "HSE06-D3(BJ)": 3.99}, "dipole_e_Å": -0.16}, {"state": "the path's end", "is": "a minimum", "energy_eV": -2.64, "lengths_Å": {"H95–C123": 1.09, "Hf96–O94": 2.02, "O94–H95": 3.82, "Hf96–C123": 4.96}, "bonded_neighbours_Å": {"O94": "Si79 1.59, Hf96 2.02", "H95": "C123 1.09", "Hf96": "O128 1.95, O94 2.02, 10 C at 2.49 to 2.60", "C123": "H124 1.09, H126 1.09, H125 1.09, H95 1.09"}, "bader_charges_e": {"O94": -1.54, "H95": 0.01, "Hf96": 2.41, "C123": 0.0}, "gap_eV": {"r²SCAN+rVV10": 3.49, "HSE06-D3(BJ)": 4.17}, "dipole_e_Å": -0.03}, {"state": "the surface after the step", "is": "a minimum", "lengths_Å": {"Hf96–O94": 2.01}, "bonded_neighbours_Å": {"O94": "Si79 1.59, Hf96 2.01", "Hf96": "O128 1.93, O94 2.01, 10 C at 2.49 to 2.59"}, "bader_charges_e": {"O94": -1.54, "Hf96": 2.41}, "gap_eV": {"r²SCAN+rVV10": 3.46, "HSE06-D3(BJ)": 4.12}, "band_edges_from_the_vacuum_eV": {"r²SCAN+rVV10": {"highest_filled": -5.24, "lowest_empty": -1.78}, "HSE06-D3(BJ)": {"highest_filled": -5.68, "lowest_empty": -1.55}}, "dipole_e_Å": -0.06}, {"state": "the settled product", "bonded_neighbours_Å": {"O94": "Si79 1.58, Hf96 2.00", "Hf96": "O128 1.92, O94 2.00, 10 C at 2.50 to 2.58"}, "bader_charges_e": {"O94": -1.54, "Hf96": 2.42}, "gap_eV": {"r²SCAN+rVV10": 3.44, "HSE06-D3(BJ)": 4.13}, "dipole_e_Å": -0.11}]}], "rates": {"about": "Rates are by transition-state theory, from each named method's energies on r²SCAN+rVV10's structures, with a value for each temperature. The spread is the range of the methods' logarithms. rev-vdW-DF2 and optB88-vdW are close kin, so their agreement shows little. Gases are ideal, with their translation, rigid rotation, symmetry number and spin. Calculated vibrations are r²SCAN+rVV10's harmonic ones, of the whole molecule and of the surface's light atoms that it engages. A small imaginary one counts as real, and any under 50 cm⁻¹ is raised to that. Estimated vibrations come from a rule of ours, which turns a gas's rigid motions into soft vibrations and is fitted to calculated ones, so their prefactors are only typical ones. On 919 calculated states, most of them outside that fit, it misses the free energy's thermal part by 12% on average (about 13-fold in a rate at 280 °C), and by far more with bulky ligands, so it's shifted to match a like calculated state where there is one. Every site is taken to cover 0.2 nm², to match the calculated one, to ignore its neighbours and to trap each molecule that strikes it while it's empty. Desorption follows from that by detailed balance. “At once” marks a constant over kT/h, about 10¹³ s⁻¹, where this theory fails and no spread is given. A reaction's rate is how fast an unreacted site is converted for good, if that were its only reaction. A product can fall back until its by-product leaves, or until a further step uses it up, which is assumed to take a second. Only the time that a site spends unreacted is counted, so a rate can exceed that step's. The rate includes the wait for a molecule, so it can't exceed the collisions, and methods that all reach that limit may still differ on the barrier. Tunnelling, other conformers and a weakly bound molecule's free gliding are left out, so the spread isn't the whole error. These are single steps on an ideal face, and not rates of growth.", "celsius": [150, 250, 350, 450], "gas_pressure_Pa": 10, "log10_collisions_with_a_site_per_second": [4.1, 4.1, 4.0, 4.0], "the_whole_molecule": {"vibrations": "calculated", "entropy_of_adsorption_J_per_mol_K_at_250_C_and_1_bar": -268, "desorption": {"log10_prefactor_per_second_at_250_C": 21.8, "arrhenius_activation_energy_eV_at_250_C": {"r²SCAN+rVV10": 1.98, "rev-vdW-DF2": 1.65, "optB88-vdW": 2.09, "HSE06-D3(BJ)": 2.06, "ωB97M-V": 2.22}, "log10_rate_constant_per_second": {"r²SCAN+rVV10": [-1.8, 2.7, 5.8, 8.0], "rev-vdW-DF2": [2.2, 6.0, 8.5, 10.3], "optB88-vdW": [-3.1, 1.7, 4.9, 7.2], "HSE06-D3(BJ)": [-2.7, 2.0, 5.2, 7.5], "ωB97M-V": [-4.6, 0.5, 3.9, 6.3], "spread": [6.8, 5.5, 4.6, 4.0]}}, "log10_share_of_sites_taken_if_it_did_not_react": {"r²SCAN+rVV10": [0.0, 0.0, -1.8, -4.0], "rev-vdW-DF2": [0.0, -1.9, -4.5, -6.3], "optB88-vdW": [0.0, 0.0, -0.9, -3.2], "HSE06-D3(BJ)": [0.0, 0.0, -1.2, -3.5], "ωB97M-V": [0.0, 0.0, -0.2, -2.3], "spread": [0.0, 1.9, 4.3, 4.0]}}, "reactions": [{"equation": "Hf(MeCp)₂Me(OMe) → Hf(MeCp)₂(OMe)* + Me*, opening one of the face's Si–O bonds", "vibrations": "calculated", "over_its_transition_state_from_the_bound_molecule": {"log10_prefactor_per_second_at_250_C": 12.9, "arrhenius_activation_energy_eV_at_250_C": {"r²SCAN+rVV10": 0.82, "rev-vdW-DF2": 0.78, "optB88-vdW": 0.93, "HSE06-D3(BJ)": 0.84, "ωB97M-V": 0.9}, "log10_rate_constant_per_second": {"r²SCAN+rVV10": [3.1, 5.0, 6.3, 7.2], "rev-vdW-DF2": [3.7, 5.4, 6.6, 7.5], "optB88-vdW": [1.9, 4.0, 5.4, 6.4], "HSE06-D3(BJ)": [2.9, 4.8, 6.1, 7.1], "ωB97M-V": [2.2, 4.2, 5.6, 6.6], "spread": [1.8, 1.4, 1.2, 1.1]}}, "log10_reverse_rate_constant_per_second": {"r²SCAN+rVV10": [-13.9, -9.1, -5.8, -3.4], "rev-vdW-DF2": [-14.7, -9.7, -6.3, -3.9], "optB88-vdW": [-16.5, -11.2, -7.6, -5.0], "HSE06-D3(BJ)": [-15.2, -10.1, -6.7, -4.2], "ωB97M-V": [-13.4, -8.7, -5.4, -3.1], "spread": [3.1, 2.5, 2.2, 1.9]}, "log10_chance_that_a_colliding_molecule_reacts_before_it_leaves": {"r²SCAN+rVV10": [0.0, 0.0, -0.1, -0.9], "rev-vdW-DF2": [0.0, -0.7, -1.9, -2.8], "optB88-vdW": [0.0, 0.0, -0.1, -0.9], "HSE06-D3(BJ)": [0.0, 0.0, 0.0, -0.5], "ωB97M-V": [0.0, 0.0, 0.0, -0.2], "spread": [0.0, 0.7, 1.9, 2.6]}, "log10_rate_per_site_per_second_if_it_were_the_only_reaction": {"r²SCAN+rVV10": [3.1, 4.0, 3.9, 3.1], "rev-vdW-DF2": [3.5, 3.4, 2.2, 1.2], "optB88-vdW": [1.8, 3.7, 3.9, 3.1], "HSE06-D3(BJ)": [2.9, 4.0, 4.0, 3.5], "ωB97M-V": [2.2, 3.8, 4.0, 3.8], "spread": [1.7, 0.6, 1.8, 2.6]}}, {"equation": "O–H* + Hf(MeCp)₂Me(OMe) → O–Hf(MeCp)₂Me* + MeOH", "vibrations": "calculated and estimated", "over_its_transition_state_from_the_bound_molecule": {"log10_prefactor_per_second_at_250_C": 12.9, "log10_rate_constant_per_second": {"r²SCAN+rVV10": [-4.2, -0.9, 1.3, 2.9], "rev-vdW-DF2": [-1.4, 1.3, 3.2, 4.5], "optB88-vdW": [-2.4, 0.5, 2.5, 3.9], "HSE06-D3(BJ)": [-3.7, -0.6, 1.6, 3.2], "ωB97M-V": [-6.4, -2.7, -0.2, 1.6], "spread": [5.0, 4.0, 3.4, 2.9]}}, "log10_rate_per_site_per_second_if_it_were_the_only_reaction": {"r²SCAN+rVV10": [-4.2, -0.9, -0.4, -1.0], "rev-vdW-DF2": [-1.4, -0.6, -1.3, -1.8], "optB88-vdW": [-2.4, 0.5, 1.5, 0.7], "HSE06-D3(BJ)": [-3.7, -0.6, 0.4, -0.3], "ωB97M-V": [-6.4, -2.7, -0.4, -0.7], "spread": [5.0, 3.2, 2.8, 2.5]}}, {"equation": "O–H* + Hf(MeCp)₂Me(OMe) → O–Hf(MeCp)₂(OMe)* + CH₄", "vibrations": "calculated and estimated", "over_its_transition_state_from_the_bound_molecule": {"log10_prefactor_per_second_at_250_C": 12.9, "log10_rate_constant_per_second": {"r²SCAN+rVV10": [-8.0, -4.0, -1.3, 0.7], "rev-vdW-DF2": [-5.9, -2.3, 0.1, 1.9], "optB88-vdW": [-6.2, -2.6, -0.1, 1.7], "HSE06-D3(BJ)": [-8.2, -4.1, -1.4, 0.6], "ωB97M-V": [-10.2, -5.8, -2.8, -0.6], "spread": [4.3, 3.5, 2.9, 2.5]}}, "log10_rate_per_site_per_second_if_it_were_the_only_reaction": {"r²SCAN+rVV10": [-8.0, -4.0, -3.0, -3.3], "rev-vdW-DF2": [-5.9, -4.2, -4.3, -4.4], "optB88-vdW": [-6.2, -2.6, -1.0, -1.5], "HSE06-D3(BJ)": [-8.2, -4.1, -2.6, -2.9], "ωB97M-V": [-10.2, -5.8, -3.0, -3.0], "spread": [4.3, 3.2, 3.3, 2.9]}}]}, "run_times": ["placing of the adsorbate's starts, by geometry alone: 6 s on 4 vCPUs (Intel Xeon).", "relaxations with a learned potential, and not DFT, 2 runs (131 atoms): 2 to 56 s each on one shared H100.", "anneals by molecular dynamics, and relaxations with a learned potential, and not DFT, 4 runs (125 to 131 atoms): 13 to 91 s each on one shared H100.", "search for poses with the learned potential PET-MAD-S 1.6.0 and D3 (131 atoms): 1,542 s on 16 vCPUs (AMD EPYC).", "r²SCAN+rVV10 relaxation, with the learned potential PET-MAD choosing the steps, 18 runs (95 to 131 atoms): 38 to 414 s each on 16 vCPUs (AMD EPYC, Intel Xeon).", "r²SCAN+rVV10 single point, with a search for lower electronic states, 21 runs (95 to 131 atoms): 46 to 531 s each on 16 vCPUs (AMD EPYC, Intel Xeon).", "r²SCAN+rVV10 relaxation of a molecule in the DFT code, with the learned potential PET-MAD choosing the steps (36 atoms): 74 s on 16 vCPUs (AMD EPYC).", "r²SCAN+rVV10 single point of a molecule in the DFT code, with a search for lower electronic states (36 atoms): 57 s on 16 vCPUs (AMD EPYC).", "search for the step's paths with the learned potential PET-MAD and D3(BJ), 3 runs (131 atoms): 2,414 to 14,957 s each on 16 vCPUs (AMD EPYC, Intel Xeon).", "first guesses at the step's saddles with the learned potential PET-MAD and D3(BJ), 3 runs (131 atoms): 320 to 519 s each on 16 vCPUs (AMD EPYC, Intel Xeon).", "searches for saddles and their ends with a learned potential, and not DFT, 9 runs (131 atoms): 20 to 718 s each on one shared H100.", "turning groups about their bonds, with no energies, 3 runs: 3 to 4 s each on 4 vCPUs (AMD EPYC, Intel Xeon).", "checks of the proposed structures with the learned potential PET-MAD and D3(BJ), 3 runs (131 atoms): 374 to 488 s each on 8 vCPUs (AMD EPYC).", "r²SCAN+rVV10 search for saddles and their ends in the DFT code, with the learned potential PET-MAD choosing the steps, 3 runs (131 atoms): 1,484 to 4,456 s each on 32 vCPUs (Intel Xeon).", "rev-vdW-DF2 single point, with a search for lower electronic states, 5 runs (95 to 131 atoms): 48 to 210 s each on 16 vCPUs (AMD EPYC, Intel Xeon).", "optB88-vdW single point, with a search for lower electronic states, 5 runs (95 to 131 atoms): 42 to 396 s each on 16 vCPUs (AMD EPYC, Intel Xeon).", "HSE06-D3(BJ) single point, with a search for lower electronic states, 5 runs (95 to 131 atoms): 133 to 839 s each on 16 vCPUs (AMD EPYC, Intel Xeon).", "ωB97M-V single point, with a search for lower electronic states, 5 runs (95 to 131 atoms): 559 to 1,053 s each on 16 vCPUs (AMD EPYC, Intel Xeon).", "rev-vdW-DF2 single point of a molecule in the DFT code, with a search for lower electronic states (36 atoms): 27 s on 16 vCPUs (AMD EPYC).", "optB88-vdW single point of a molecule in the DFT code, with a search for lower electronic states (36 atoms): 40 s on 16 vCPUs (Intel Xeon).", "HSE06-D3(BJ) single point of a molecule in the DFT code, with a search for lower electronic states (36 atoms): 16 s on one H200.", "ωB97M-V single point of a molecule in the DFT code, with a search for lower electronic states (36 atoms): 22 s on one H200.", "rev-vdW-DF2 single points on 3 structures in the DFT code, with a search for lower electronic states (131 atoms): 164 s on 16 vCPUs (AMD EPYC).", "optB88-vdW single points on 3 structures in the DFT code, with a search for lower electronic states (131 atoms): 276 s on 16 vCPUs (Intel Xeon).", "HSE06-D3(BJ) single points on 3 structures in the DFT code, with a search for lower electronic states (131 atoms): 1,684 s on 16 vCPUs (Intel Xeon).", "ωB97M-V single points on 3 structures in the DFT code, with a search for lower electronic states (131 atoms): 5,029 s on 16 vCPUs (Intel Xeon).", "r²SCAN+rVV10 relaxation of a molecule in the DFT code, with the learned potential PET-MAD choosing the steps, 2 runs (5 to 6 atoms): 21 to 66 s each on 8 vCPUs (AMD EPYC, Intel Xeon).", "r²SCAN+rVV10 single point of a molecule in the DFT code, with a search for lower electronic states, 2 runs (5 to 6 atoms): 20 to 73 s each on 8 vCPUs (AMD EPYC, Intel Xeon).", "rev-vdW-DF2 single point of a molecule in the DFT code, with a search for lower electronic states, 2 runs (5 to 6 atoms): 24 to 71 s each on 8 vCPUs (Intel Xeon).", "optB88-vdW single point of a molecule in the DFT code, with a search for lower electronic states, 2 runs (5 to 6 atoms): 28 to 66 s each on 8 vCPUs (Intel Xeon).", "HSE06-D3(BJ) single point of a molecule in the DFT code, with a search for lower electronic states, 2 runs (5 to 6 atoms): 28 to 40 s each on 8 vCPUs (Intel Xeon).", "ωB97M-V single point of a molecule in the DFT code, with a search for lower electronic states, 2 runs (5 to 6 atoms): 83 to 93 s each on 8 vCPUs (Intel Xeon).", "rev-vdW-DF2 single points on 4 structures in the DFT code, with a search for lower electronic states, 2 runs (131 atoms): 211 to 468 s each on 16 vCPUs (AMD EPYC).", "optB88-vdW single points on 4 structures in the DFT code, with a search for lower electronic states, 2 runs (131 atoms): 215 to 601 s each on 16 vCPUs (AMD EPYC, Intel Xeon).", "HSE06-D3(BJ) single points on 4 structures in the DFT code, with a search for lower electronic states, 2 runs (131 atoms): 1,048 to 1,154 s each on 16 vCPUs (AMD EPYC).", "ωB97M-V single points on 4 structures in the DFT code, with a search for lower electronic states (131 atoms): 3,898 s on 16 vCPUs (Intel Xeon).", "a run of the DFT code that needed more memory (131 atoms): 3,842 s on 16 vCPUs (Intel Xeon).", "ωB97M-V single points on 4 structures in the DFT code, with a search for lower electronic states (131 atoms): 6,212 s on 32 vCPUs (Intel Xeon).", "r²SCAN+rVV10 force constants by finite differences in the DFT code, 16 runs (36 to 131 atoms): 215 to 2,650 s each on 16 vCPUs (AMD EPYC, Intel Xeon).", "r²SCAN+rVV10 search for saddles and their ends in the DFT code, with the learned potential PET-MAD choosing the steps (131 atoms): 6,014 s on 16 vCPUs (Intel Xeon)."]}